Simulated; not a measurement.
{"formula": "Zr2NbC2", "space_group": "C2/m", "property": "optical response and colour of a metal", "method": {"name": "r²SCAN", "program": "dft", "known_error": "In our tests on 21 metals, its reflectance near 633 nm missed the measured one by 4 percentage points in the median, but by 19 to 28 in copper, TiN and AuAl₂, and in an earlier test by 38 in VN."}, "notes": ["The spectrum is that of independent particles, without local fields or spin–orbit coupling. The free electrons' damping isn't calculated, but taken as 0.1 eV. The transitions between bands are smeared by 0.1 eV, and their lifetimes, which would smooth peaks and dips, are left out.", "A reflectance is a flat surface's at normal incidence, and the colour is that of its mirror reflection in daylight. They and ε are means over polarisations. The film is free-standing and has that mean ε, and the sunlight is AM1.5G. The sphere is far smaller than the wavelength, and a value for a range is a mean over photon energy.", "The lowest plasmon is taken as the first energy at which ε₁ rises through zero with an ε₂ under 2, or under 5 if that zero is sharp. The strongest peak of energy loss can lie far higher. Over 8 eV ε₁ often grazes zero, so the plasmon can be many eV wide, and another zero could have counted. Its energy hasn't been tested against measurement."], "structure": {"cell": {"a": 10.424, "b": 4.762, "c": 6.457, "beta": 112.07}, "sites": [["Zr", "4i", 0.0146, 0, 0.2503], ["Zr", "4i", 0.3314, 0, 0.9118], ["Nb", "4i", 0.3471, 0, 0.4027], ["C", "4i", 0.1695, 0, 0.0882], ["C", "4i", 0.4986, 0, 0.7408]], "relaxed_in": "r²SCAN", "starting_structure": "a calculated one from the Alexandria database"}, "values": {"unscreened_plasma_energy_of_free_electrons_eV": 3.31, "least_unscreened_plasma_energy_over_polarisations_eV": 2.96, "polarisation_of_plasmon_and_onset": "in the direction in which the crystal conducts best", "lowest_plasmon_eV": 19.79, "interband_onset_eV": null, "reflectance_percent": {"450 nm": 41, "550 nm": 41, "633 nm": 43, "650 nm": 44}, "permittivity_at_633_nm": {"ε1": 2.9, "ε2": 13}, "interband_ε2": {"0.5 eV": 49, "0.75 eV": 36, "1 eV": 31, "1.25 eV": 23, "1.5 eV": 18, "2 eV": 13, "3 eV": 13, "5 eV": 10}, "colour_CIELAB": {"L*": 71, "a*": 1, "b*": 0, "C*": 1}, "sunlight_absorbed_by_an_opaque_piece_percent": 49, "daylight_through_a_10_nm_film_percent": 33, "width_of_hyperbolic_range_eV": 0.0, "absorption_of_a_small_sphere_in_water_um2_per_um3": {"400 to 700 nm": 15, "700 to 1350 nm": 7.1}, "mean_interband_ε2_from_800_to_2500_nm": 30}, "ground_state": {"method": "r²SCAN", "program": "dft", "energy_above_hull_meV_per_atom": 81, "magnetic_order": "none"}, "notes_on_the_results": {"notes": ["The free electrons' plasma energy is 3.31 eV (3.7 at 10° from a, 3.2 nearly perpendicular to the ab plane and 3.0 along b). The plasmon is given for light polarised in the direction in which the crystal conducts best. That polarisation's ε₁ first rises through zero at 1.36 eV, but with an ε₂ of 19 that is too damped to count as a plasmon. The lowest zero that is sharp, or has little loss, is the plasmon at 19.79 eV.", "For light polarised in the direction in which the crystal conducts best, the ε₂ of the transitions between bands is already over 1 at 0.3 eV, the lowest energy that is looked at, so no onset is given. A clear window, in which it stays under 1 just above the plasmon, is looked for only where the plasmon lies under 5 eV.", "At 633 nm, by axis, ε is 0.61 + 15i nearly perpendicular to the ab plane, 2.8 + 14i at 9° from a and 5.2 + 9.8i along b. Depending on the polarisation, the reflectance runs from 36 to 49%, a contrast of 13 points.", "The absorption of a small sphere of it in water has no strong, clear peak between 0.5 and 5 eV, but rises to 44 μm² per μm³ by 5 eV. The sphere's plasmon needs ε₁ near −3.5 and a small ε₂.", "From 5.30 eV to 6.82 eV, ε₁ is negative for one polarisation and positive for another, and that is the widest of several such stretches. But to count as hyperbolic it has to be larger in size than ε₂ in both, and no such range is 0.05 eV wide. Within that stretch it comes nearest at 6.19 eV, where ε is −1.5 + 8.4i at 54° from c and 1.6 + 8.5i at 32° from a."]}, "run_times": {"this_property": ["r²SCAN single point with independent-particle optics (10 atoms, 480 k-points, 76 empty bands): 7.6 min on 16 vCPUs (AMD EPYC)."]}}